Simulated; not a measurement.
{"formula": "Sn3As2S6", "space_group": "P-3", "property": "Seebeck coefficient against doping and temperature", "of": {"carriers": "electrons"}, "method": {"name": "Boltzmann equation at a constant relaxation time, on HSE06's bands with spin–orbit coupling, as our own script fitted them to its levels and r²SCAN's", "program": "The DFT code and BoltzTraP2 26.3.1", "known_error": "In our tests on 16 doped crystals with gaps under 1 eV in r²SCAN, it missed 66 measured coefficients by 20 μV/K in the median, and nine in ten by under 70."}, "notes": ["BoltzTraP2 interpolated the bands from 499 k-points that symmetry leaves distinct, and misses further points near the edges by about 3 meV.", "Each mass is that of one parabolic band with as many electrons and the same conductivity or Seebeck coefficient. Those are of the electrons alone, and count the undoped crystal's own among them.", "The values without an axis are for grains of all orientations side by side.", "While one sign of carrier conducts, the coefficient depends on how the relaxation time changes with energy, and not on its length. The second set of values has scattering in proportion to the density of states, which in doped crystals missed measurements by more, nearly always falling short, and sometimes had the wrong sign.", "Doping only moves the Fermi level in the static crystal's bands, which is crude at 10²¹ per cm³. Phonon drag and polarons are left out, and whether the crystal can be so doped or so heated isn't calculated."], "caution": "Some of these results are doubtful; see the notes after them.", "structure": {"cell": {"a": 6.926, "c": 6.605}, "sites": [["Sn", "1a", 0, 0, 0], ["Sn", "2d", "1/3", "2/3", 0.4071], ["As", "2d", "1/3", "2/3", 0.9042], ["S", "6g", 0.0921, 0.3578, 0.7272]], "relaxed_in": "r²SCAN+rVV10", "starting_structure": "a calculated one from the Alexandria database"}, "values": {"net_doping_per_cm3": [1e+18, 1e+19, 1e+20, 1e+21], "seebeck_coefficient_microvolt_per_K": {"300 K": [-627, -430, -241, -87], "600 K": [-714, -522, -326, -143], "900 K": [-134, -541, -368, -176]}, "seebeck_coefficient_with_scattering_by_density_of_states_microvolt_per_K": {"300 K": [-536, -340, -162, -66], "600 K": [-452, -462, -272, -114], "900 K": [434, -15, -320, -148]}, "seebeck_coefficient_by_axis_microvolt_per_K": {"a": {"300 K": [-632, -435, -245, -86], "600 K": [-715, -524, -328, -142], "900 K": [-114, -540, -368, -175]}, "c": {"300 K": [-618, -420, -233, -88], "600 K": [-712, -520, -324, -143], "900 K": [-176, -543, -368, -176]}}, "conductivity_over_relaxation_time_1e18_per_ohm_m_s": {"300 K": [0.05, 0.5, 4.8, 37], "600 K": [0.04, 0.4, 3.9, 35], "900 K": [0.1, 0.36, 3.5, 32]}, "conductivity_over_relaxation_time_by_axis_1e18_per_ohm_m_s": {"a": {"300 K": [0.047, 0.47, 4.5, 37], "600 K": [0.039, 0.39, 3.8, 34], "900 K": [0.1, 0.35, 3.4, 31]}, "c": {"300 K": [0.056, 0.55, 5.2, 39], "600 K": [0.043, 0.42, 4.1, 37], "900 K": [0.098, 0.38, 3.7, 34]}}, "undoped_seebeck_coefficient_microvolt_per_K": {"600 K": 214, "900 K": 142}, "undoped_seebeck_coefficient_with_scattering_by_density_of_states_microvolt_per_K": {"600 K": 617, "900 K": 407}, "undoped_seebeck_coefficient_by_axis_microvolt_per_K": {"a": {"600 K": 240, "900 K": 156}, "c": {"600 K": 157, "900 K": 110}}, "undoped_conductivity_over_relaxation_time_1e18_per_ohm_m_s": {"600 K": 0.0054, "900 K": 0.11}, "undoped_conductivity_over_relaxation_time_by_axis_1e18_per_ohm_m_s": {"a": {"600 K": 0.0056, "900 K": 0.11}, "c": {"600 K": 0.0051, "900 K": 0.11}}, "undoped_carriers_of_each_sign_per_cm3": {"600 K": 3.8e+16, "900 K": 8.5e+17}, "fermi_level_above_the_conduction_band_bottom_eV": {"300 K": [-0.12, -0.06, 0.01, 0.11], "600 K": [-0.3, -0.19, -0.06, 0.09], "900 K": [-0.48, -0.33, -0.15, 0.06]}, "conductivity_mass_in_electron_masses": {"300 K": [0.56, 0.57, 0.59, 0.75], "600 K": [0.71, 0.71, 0.72, 0.8], "900 K": [0.8, 0.8, 0.81, 0.87]}, "seebeck_mass_in_electron_masses": {"300 K": [2.8, 2.8, 2.9, 3.0], "600 K": [2.9, 2.9, 2.9, 2.8], "900 K": [2.7, 2.7, 2.7, 2.6]}, "highest_power_factor_over_relaxation_time_1e10_W_per_m_K2_s": {"300 K": 34, "600 K": 73, "900 K": 99}, "doping_at_that_power_factor_per_cm3": {"300 K": 4e+20, "600 K": 8e+20, "900 K": 1e+21}, "seebeck_coefficient_at_that_power_factor_microvolt_per_K": {"300 K": -147, "600 K": -163, "900 K": -176}, "gap_of_these_bands_eV": 0.76}, "ground_state": {"method": "r²SCAN+rVV10", "program": "dft", "energy_above_hull_meV_per_atom": 156, "magnetic_order": "none"}, "notes_on_the_results": {"notes": ["The bands are r²SCAN's, corrected by a fit to HSE06's own levels at 36 k-points. Near the edges the fit misses a point that is left out of it by about 3 meV, on average.", "The bands have a gap of 0.76 eV, against a gap of 0.48 eV in r²SCAN with spin–orbit coupling. HSE06 was made self-consistent on a thin k-mesh, which can widen a narrow gap by about 0.05 eV.", "Within 0.3 eV of their bottom, the conduction bands have minima at a point near k = (0.25, 0, 0.32) (6 valleys), at a point near k = (0.25, 0.33, 0.02) (2 valleys, 0.02 eV higher), at a point near k = (0.05, 0.2, 0.45) (6 valleys, 0.05 eV higher), at a point near k = (0.33, 0.33, 0.05) (2 valleys, 0.06 eV higher) and further off at other points. Here k is in the reciprocal axes of the conventional cell. Valleys with a barrier of under 15 meV between them count as one.", "The undoped crystal's own electrons and holes change the coefficient by 10 μV/K or more up to 10¹⁹ per cm³ at 900 K, and the second set's often at heavier doping and lower temperature too. Those values hang on the gap, and on giving electrons and holes the same relaxation time.", "The undoped values hang on the gap, and the coefficient above all on the assumption that electrons and holes have the same relaxation time. At 600 K they hold only for a perfect crystal, since a real one's defects can outnumber so few carriers. At 300 K the gap is too wide for the sums to give them.", "The highest power factor is sought among the dopings of 10¹⁷ to 10²¹ per cm³ that give the coefficient the carriers' own sign, and leave the Fermi level within 0.5 eV of the gap. At 900 K it is still rising at one of those limits.", "The remaining notes are on the crystal's structure and ground state.", "In r²SCAN+rVV10, a gap as narrow as this crystal's is often half the real one, or less."]}, "run_times": {"this_property": ["r²SCAN single point, 2 runs (11 atoms): 8 s (4×4×4 k-mesh) and 10 s (150 k-points) on 4 vCPUs (AMD EPYC).", "r²SCAN single point with band energies (11 atoms, 96 k-points, bands at 91 k-points): 8 s on 16 vCPUs (AMD EPYC).", "r²SCAN single point with band energies, 2 runs (11 atoms, 96 k-points): 10 s (bands at 21 k-points) and 15 s (bands at 47 k-points) on 4 vCPUs (AMD EPYC).", "r²SCAN+SOC single point with band energies, 10 runs (11 atoms, 81 k-points): from 9 s (bands at 34 k-points) to 1.8 min (bands at 92 k-points) on 16 vCPUs, summing to 6.2 min.", "Gaussian-process model of a hybrid's correction to the bands, 3 runs: 2 s each on 4 vCPUs (Intel Xeon), summing to 6 s.", "HSE06+SOC single point with band energies, 2 runs (11 atoms, 18 k-points, light settings): 66 s (bands at 12 k-points) and 6.5 min (bands at 18 k-points) on 16 vCPUs.", "BoltzTraP2, band interpolation and Boltzmann transport (11 atoms, 7 bands, 499 irreducible k-points): 14 s on 4 vCPUs (Intel Xeon).", "BoltzTraP2, band interpolation and search for valleys (11 atoms, 7 bands, 499 irreducible k-points): 12 s on 4 vCPUs (Intel Xeon).", "Together these used 3.8 vCPU-hours."]}}